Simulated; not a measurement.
{"formula": "Sc5Zr5Sn6", "space_group": "Amm2", "property": "electric field gradients and quadrupole couplings", "method": {"name": "r²SCAN", "program": "dft", "known_error": "In our tests on 74 crystals, 83 quadrupole couplings of various elements lay typically 10% from the measured ones, and within 25% four times in five, though small ones can be far off."}, "notes": ["The gradients are for atoms at rest. Vzz is the tensor's principal value of largest size. A coupling is the size of eQVzz/h, for the isotope's tabulated quadrupole moment Q (Stone, IAEA, INDC(NDS)-0833, 2021). A site's number counts its element's sites in the structure's order.", "Spin–orbit coupling is left out, which can move the gradients at and beside Sn. In our tests it moved some heavy elements' by next to nothing, and Bi's in Bi₂Se₃ by over half."], "structure": {"cell": {"a": 5.9, "b": 14.579, "c": 8.463}, "sites": [["Sc", "2a", 0, 0, 0], ["Sc", "8f", 0.2507, 0.1675, 0.2583], ["Zr", "2b", 0.5, 0, 0.5155], ["Zr", "4d", 0, 0.1206, 0.6345], ["Zr", "4e", 0.5, 0.1205, 0.8763], ["Sn", "2a", 0, 0, 0.3617], ["Sn", "2b", 0.5, 0, 0.1496], ["Sn", "4d", 0, 0.1952, 0.9545], ["Sn", "4e", 0.5, 0.1968, 0.5603]], "relaxed_in": "r²SCAN", "starting_structure": "a calculated one from the Alexandria database"}, "values": {"sites": {"Sc1": {"Vzz_1e21_V_per_m2": -2.0, "asymmetry": 0.05, "Vzz_axis": "along b (towards a neighbouring Sn)", "isotope": "45Sc", "quadrupole_coupling_size_MHz": 10.6, "highest_NQR_line_MHz": 2.28}, "Sc2": {"Vzz_1e21_V_per_m2": 0.8, "asymmetry": 0.57, "Vzz_axis": "towards a neighbouring Sc", "isotope": "45Sc", "quadrupole_coupling_size_MHz": 4.27, "highest_NQR_line_MHz": 0.883}, "Zr1": {"Vzz_1e21_V_per_m2": -5.64, "asymmetry": 0.1, "isotope": "91Zr", "quadrupole_coupling_size_MHz": 24.0, "highest_NQR_line_MHz": 7.19}, "Zr2": {"Vzz_1e21_V_per_m2": -5.84, "asymmetry": 0.3, "isotope": "91Zr", "quadrupole_coupling_size_MHz": 24.9, "highest_NQR_line_MHz": 7.33}, "Zr3": {"Vzz_1e21_V_per_m2": -6.13, "asymmetry": 0.26, "isotope": "91Zr", "quadrupole_coupling_size_MHz": 26.1, "highest_NQR_line_MHz": 7.72}, "Sn1": {"Vzz_1e21_V_per_m2": 13.2, "asymmetry": 0.18}, "Sn2": {"Vzz_1e21_V_per_m2": 12.8, "asymmetry": 0.22}, "Sn3": {"Vzz_1e21_V_per_m2": 10.9, "asymmetry": 0.26}, "Sn4": {"Vzz_1e21_V_per_m2": 12.6, "asymmetry": 0.21}}}, "ground_state": {"method": "r²SCAN", "program": "dft", "energy_above_hull_meV_per_atom": 20, "magnetic_order": "none"}, "notes_on_the_results": {"notes": ["At Zr1, Zr2, Zr3, Sn1, Sn2, Sn3 and Sn4, a coarser mesh of k-points may change the gradient by up to a quarter, or by 0.04 × 10²¹ V/m² where it is small."]}, "run_times": {"this_property": ["r²SCAN single point with electric field gradients, 2 runs (16 atoms): 22 s (252 k-points) and 40 s (576 k-points) on 16 vCPUs (AMD EPYC)."]}}